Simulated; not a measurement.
{"defect": "a vacancy of S", "passivant": "N", "place": "1.5 Å into the monolayer WS₂ from interface 1, monolayer WS₂ under amorphous HfO₂", "stack": "amorphous HfO₂ on monolayer WS₂", "series": ["the passivants of one S vacancy (at S7, a vacancy of S) in a stack of amorphous HfO₂ on monolayer WS₂, by the passivant", "N, at the vacancy that S7 leaves in a stack of amorphous HfO₂ on monolayer MoS₂, and in stacks of the same bonding, by the sheet's metal"], "model": "The clean cell has 198 atoms and is 12.7 × 11.0 Å in the plane. It repeats 6 Å of monolayer WS₂ and 13 Å of amorphous HfO₂, with no vacuum. The periodic stack alternates unstrained monolayer WS₂ with amorphous HfO₂, whose outermost O atoms are 11 Å apart, across van der Waals gaps. One S atom has a weak bond of 2.9 Å to an exposed Hf. The oxide's faces have 2.9 hydroxyl groups per nm². The oxide was melted and quenched alone, between flat walls, on the learned potential NEP89, and then annealed on the learned potential PET-MAD, while a restraint kept the film from polarising along the normal. This one was chosen from 8 that r²SCAN+rVV10 relaxed, by their energies, gaps, built-in fields and odd coordinations. It was made with Mo, of which W then replaced all. r²SCAN+rVV10 aged it by keeping whichever of 294 local disturbances lowered it without ordering the glass further, and relaxed its atoms and its period. It is one model of many possible local structures.", "method": "Plane-wave PAW DFT in our DFT code, with waves that fade out about a cutoff of 510 eV and end at 561, the one k-point (¼, ¼, ¼) and 0.01 eV of Gaussian smearing. The meta-GGA r²SCAN and the screened hybrid HSE06 each relaxed all the atoms, at a fixed lattice. In this stack r²SCAN has rVV10 and HSE06 has D3(BJ), and the others have no dispersion. In the model that corrects for periodic images, the sheet has its bulk crystal's permittivities over one layer's spacing, and a further 0.6 Å of vacuum, with smoothed edges, parts it from the insulator on each side. That width was fitted to the far atoms' potentials in 58 charged states of such stacks with glasses, and in five with h-BN. The learned potential PET-MAD, which knows no charge, relaxed 48 starts of the bare defect and 42 with the passivant, and proposed their forms. Rough neutral single points, and then the relaxed states' orbitals, suggested which charges could be stable with the Fermi level between about -0.3 and 2.3 eV on HSE06's scale below. No charge past ±4 was tried, nor past ±2 in a cell that differs from the clean one only by an O atom or an added H. r²SCAN relaxed the likeliest forms, and any that were built by rule, with the charge +2, +1, 0, −1, −2, −3 or −4 when bare and +1, 0, −1, −2 or −3 with the passivant. In each charge that the bare defect or the passivated one held, it also relaxed any new form among the lowest two that another learned potential found from those forms and 32 or more distortions. For the bare and the passivated defect that search had two rounds, whose starts and forms are counted together, repeats included. The second had more and other distortions, and handed up to twice as many forms to r²SCAN. HSE06 relaxed the lowest of them, and further starts. Each charge's lowest state was then solved again with a free spin and a search for lower electronic states. A charge counts only if it stays at the defect, and its periodic images are removed by this study's own solution of Komsa and Pasquarello's model for layered dielectrics. The single points are only of the charges that HSE06 holds. So small a cell can't show a shallow level. A layer's band edges are calculated apart, in the same functional on a k-mesh, and lined up by the potential at its inner atoms. They are the bulk material's, and lack a thin layer's confinement, though a monolayer's are those of the lone sheet. A crystal's have r²SCAN's shift from spin–orbit coupling, which nothing else has, and a glass's lie in the tails of its bands. No energy has vibrations or temperature.", "known_errors": "Against 10 measured activation energies of H₂'s reaction with dangling bonds and of the H's loss, with zero-point terms, HSE06 was 0.35 eV off on average (16% of their size). That missed our marks, but beat predicting no change between like cases. The others' mean misses were: HISS 0.36 eV (17%), r²SCAN 0.39 eV (18%). At the Si and Ge of a channel, its barriers counted from H₂ in the gas were on average 0.33 eV too low (21%), and its energies to free an H atom 0.48 eV too high (18%). Some of the measured barriers count from H₂ dissolved in the oxide, which could move that first error by 0.1 eV (6%) either way. Those are all in Si, SiGe, SiC or SiO₂, and no other material's, passivant's or step's energy was checked. r²SCAN's anharmonic X–H stretches were on average 2.6% from 12 measured ones, some of them on free surfaces. That failed our check, as it did no better between like cases than predicting no change. Against 10 measured levels of dangling bonds at Si and SiC under SiO₂, HSE06 was 0.58 eV off on average (28% of the gap). That failed our check, as it did no better between like cases than predicting no change. On Si its +1/0 levels were on average 0.31 eV too low (28%), and its 0/−1 levels 0.13 eV too high (12%). On SiC those of a C adatom over a second-layer C, which may not be the measured centre, were 2.01 eV too high (62%). Against 46 measured levels of main-group defects in bulk crystals, placed in the middle of such stacks' channels, HSE06 gave a value for 43, and was 0.13 eV off on average (7% of the gap). That missed our marks, but beat predicting no change between like cases. Against 24 measured levels of transition metals placed likewise, HSE06 was 0.18 eV off on average (13% of the gap). That passed our check. Against 9 measured levels in insulators, which are less surely assigned, HSE06 gave a value for 7, and was 0.54 eV off on average (8% of the insulator's calculated gap), mostly too low. That missed our marks, but beat predicting no change between like cases. Against 36 measured valence offsets at insulators, HSE06 was 0.73 eV off on average (36% of their size), mostly too low. That missed our marks, but beat predicting no change between like cases. HSE06's isotropic hyperfine couplings were a median of 22% from 9 measured ones. That missed our marks, but beat predicting no change between like cases. A 4×4 k-mesh moved r²SCAN's formation energies of seven defects by up to 0.03 eV (about 1%) in a stack on Si that is 12 Å wide, and a Si vacancy's by 0.18 eV (about 5%) in one of 11 Å. The search for forms had one round unless the method says two, and it can miss a lower one, above all in a glass. After one round, a harder search put some charge over 0.1 eV lower in r²SCAN in 18 of 70 random defects, by 0.55 eV on average (19% of those formation energies) and up to 1.3. After two, a third round did so in 8 of 50 others, by 0.47 eV on average (23% of those formation energies) and up to 1.0. A state with fewer than two unpaired electrons had our DFT code's light search for lower electronic states, and its standard one lowered none of 180 such states. In 139 defects, VASP's r²SCAN levels on the same structures differed by 0.02 eV on average (0.8% of the first layer's HSE06 gap). In 73 cases drawn at random, a wider search from another seed found a passivated form over 0.1 eV lower in r²SCAN for 21, by up to 3.44 eV (74% of its binding energy). In 69 cases, VASP's r²SCAN binding energy on the same structures differed by 0.03 eV on average (0.5%).", "notes": ["Bare: At a level outside the gap of monolayer WS₂, one of the two charges would in time give its carrier to those bands. It stays at the defect here, since this thin cell's gap is wider or its own atoms hold it."], "conventions": "Edges, levels and orbitals count from each functional's own valence edge of monolayer WS₂, where that layer comes nearest to the bare defect. A built-in field makes that edge vary with depth, which moves any energy that changes the charge. A binding energy is what it takes to remove the passivant, and a reaction energy is negative where passivation gives energy off. An energy at an edge or at mid-gap has the Fermi level there in monolayer WS₂, and each defect in its lowest held charge. Atoms keep their numbers in the clean stack, added ones follow those, and z runs across the layers. Each near atom is at its periodic image nearest the defect, so a bond may cross the cell's edge. An IAO charge is an atom's charge in our DFT code's intrinsic atomic orbitals.", "band_edges_eV": {"HSE06": {"monolayer WS₂": {"valence": 0.0, "conduction": 2.07}, "amorphous HfO₂": {"valence": -1.26, "conduction": 4.3}}, "HISS": {"monolayer WS₂": {"valence": 0.0, "conduction": 2.15}, "amorphous HfO₂": {"valence": -1.71, "conduction": 4.65}}, "TASK": {"monolayer WS₂": {"valence": 0.0, "conduction": 1.78}, "amorphous HfO₂": {"valence": -0.72, "conduction": 4.6}}, "r²SCAN": {"monolayer WS₂": {"valence": 0.0, "conduction": 1.71}, "amorphous HfO₂": {"valence": -0.78, "conduction": 3.64}}}, "binding_energy_eV": {"against a free N atom": {"with both in charge 0": {"HSE06": 6.27, "HISS": 5.8, "r²SCAN": 6.28}, "with both in charge −1": {"HSE06": 7.19, "HISS": 6.67, "r²SCAN": 7.17}, "at the valence edge": {"HSE06": 6.31, "HISS": 5.8, "r²SCAN": 6.28}, "at mid-gap": {"HSE06": 6.69, "HISS": 6.27, "r²SCAN": 6.68}, "at the conduction edge": {"HSE06": 7.19, "HISS": 6.67, "r²SCAN": 7.17}}}, "reaction_energy_at_mid-gap_eV": {"exchanging atoms with N₂ molecules": {"HSE06": -1.79, "HISS": -1.58, "r²SCAN": -1.89}, "from NH₃, giving off 3/2 H₂": {"HSE06": -0.67, "HISS": -0.36, "r²SCAN": -0.89}}, "effect on the gap of monolayer WS₂": {"bare, it has a deep level in the gap; with the passivant, it has a deep level in the gap": ["HSE06", "HISS", "TASK", "r²SCAN"]}, "lowest_held_charges_as_the_Fermi_level_rises_through_that_gap": {"bare": {"HSE06": ["0", "−1"], "HISS": ["0", "−1"], "TASK": ["0", "−1"], "r²SCAN": ["0", "−1"]}, "passivated": {"HSE06": ["+1", "0", "−1"], "HISS": ["0", "−1"], "TASK": ["+1", "0", "−1"], "r²SCAN": ["0", "−1"]}}, "charge_transition_levels_eV": {"bare": {"0/−1": {"HSE06": 1.53, "HISS": 1.48, "TASK": 1.54, "r²SCAN": 1.34}, "−1/−2": {"HSE06": 2.16, "HISS": 2.26, "TASK": 2.14, "r²SCAN": 1.92}}, "passivated": {"+1/0": {"HSE06": 0.04, "HISS": -0.04, "TASK": 0.1, "r²SCAN": -0.01}, "0/−1": {"HSE06": 0.61, "HISS": 0.61, "TASK": 0.6, "r²SCAN": 0.46}}}, "agreement_of_the_functionals": {"spread_of_the_binding_energy_at_mid-gap": "0.42 eV, or 6% of HSE06's binding energy", "all_give_the_reaction_with_the_elements_one_sign": true}, "bare_at_mid-gap_in_HSE06": [{"charge": "0", "net_spin_moment_mu_B": 0, "atoms": [{"atom": "W20", "bonds_angstrom": {"S8": 2.369, "S11": 2.381, "S22": 2.386, "S21": 2.392, "S10": 2.395}, "iao_charge": 0.4, "iao_charge_in_the_clean_stack": 0.43}, {"atom": "W6", "bonds_angstrom": {"S8": 2.37, "S3": 2.384, "S28": 2.387, "S2": 2.391, "S27": 2.397}, "iao_charge": 0.4, "iao_charge_in_the_clean_stack": 0.43}, {"atom": "W17", "bonds_angstrom": {"S8": 2.373, "S40": 2.379, "S19": 2.392, "S18": 2.394, "S39": 2.404}, "iao_charge": 0.38, "iao_charge_in_the_clean_stack": 0.42}], "distances_across_the_defect_angstrom": {"W20–W17": 3.04, "W6–W17": 3.04, "W20–W6": 3.05}, "largest_move_of_a_host_atom_angstrom": {"within 5 Å": 0.15, "beyond": 0.09}, "localised_orbitals": [{"eV": 1.75, "spin": "both", "filling": 0.0, "share_on_the_near_atoms": 0.71, "largest_shares": {"W17": 0.21, "W20": 0.17, "W6": 0.16}}, {"eV": 1.78, "spin": "both", "filling": 0.0, "share_on_the_near_atoms": 0.73, "largest_shares": {"W6": 0.2, "W20": 0.19, "W17": 0.15}}], "included_correction_for_periodic_images_eV": 0.0}], "passivated_in_HSE06": [{"charge": "+1", "net_spin_moment_mu_B": 0, "atoms": [{"atom": "N199", "bonds_angstrom": {"W6": 1.979, "W20": 1.981, "W17": 1.987}, "bond_angles_degrees": [98.8, 99.2, 99.4], "iao_charge": -0.62}], "new_bonds_angstrom": {"W6–N199": 1.98, "W17–N199": 1.99, "W20–N199": 1.98}, "largest_move_of_a_host_atom_angstrom": {"within 5 Å": 0.22, "beyond": 0.19}, "localised_orbitals": [{"eV": 0.08, "spin": "both", "filling": 0.0, "share_on_the_near_atoms": 0.52, "largest_shares": {"N199": 0.13, "W6": 0.06, "W20": 0.05, "W17": 0.05}}], "included_correction_for_periodic_images_eV": 0.05}, {"charge": "0", "net_spin_moment_mu_B": 1, "atoms": [{"atom": "N199", "bonds_angstrom": {"W6": 2.002, "W20": 2.003, "W17": 2.005}, "bond_angles_degrees": [97.6, 97.9, 98.0], "iao_charge": -0.65}], "new_bonds_angstrom": {"W6–N199": 2.0, "W17–N199": 2.01, "W20–N199": 2.0}, "largest_move_of_a_host_atom_angstrom": {"within 5 Å": 0.2, "beyond": 0.09}, "hirshfeld_spins": {"N199": 0.28, "W26": 0.06, "W35": 0.06, "W1": 0.05}, "hyperfine_couplings_MHz": [{"atom": "N199", "isotope": "N-14", "isotropic": 35.6, "principal_values": [19.4, 19.5, 68.0]}, {"atom": "W26", "isotope": "W-183", "isotropic": -9.7, "principal_values": [-13.9, -8.3, -6.9]}, {"atom": "W1", "isotope": "W-183", "isotropic": -9.6, "principal_values": [-13.8, -8.4, -6.7]}, {"atom": "W29", "isotope": "W-183", "isotropic": -8.3, "principal_values": [-11.8, -7.5, -5.7]}], "localised_orbitals": [{"eV": 0.69, "spin": "down", "filling": 0.0, "share_on_the_near_atoms": 0.57, "largest_shares": {"N199": 0.2, "W6": 0.05, "W20": 0.04, "W26": 0.04}}], "included_correction_for_periodic_images_eV": 0.0}, {"charge": "−1", "net_spin_moment_mu_B": 0, "atoms": [{"atom": "N199", "bonds_angstrom": {"W17": 2.01, "W6": 2.016, "W20": 2.017}, "bond_angles_degrees": [95.7, 95.9, 96.0], "iao_charge": -0.75}], "new_bonds_angstrom": {"W6–N199": 2.02, "W17–N199": 2.01, "W20–N199": 2.02}, "largest_move_of_a_host_atom_angstrom": {"within 5 Å": 0.21, "beyond": 0.18}, "localised_orbitals": [{"eV": 0.57, "spin": "both", "filling": 1.0, "share_on_the_near_atoms": 0.53, "largest_shares": {"N199": 0.15, "W6": 0.05, "W20": 0.05, "W17": 0.05}}], "included_correction_for_periodic_images_eV": 0.03, "near_atoms_angstrom": {"N199": [0.0, 0.04, 0.04], "W17": [1.49, -0.82, -0.99], "W6": [-1.5, -0.83, -0.99], "W20": [0.0, 1.76, -1.0], "S8": [-0.01, 0.04, -2.68], "S39": [1.57, -2.65, 0.59], "S27": [-1.56, -2.66, 0.58], "S18": [3.1, 0.04, 0.59], "S2": [-3.11, 0.01, 0.59], "S10": [-1.53, 2.74, 0.59], "S21": [1.55, 2.74, 0.57], "W38": [0.0, -3.61, -0.96], "W9": [-3.16, 1.85, -0.94], "W32": [3.16, 1.86, -0.97], "O160": [-1.92, 0.7, 3.23], "S40": [1.59, -2.69, -2.5], "S11": [-1.58, 2.77, -2.49]}}], "charges_tried_and_not_held_with_the_passivant": {"r²SCAN": {"−2": "an electron lay in the stack's own empty states, wholly or in part", "−3": "an electron lay in the stack's own empty states, wholly or in part"}}, "run_times": ["r²SCAN relaxation in our DFT code, 15 runs (197 to 198 atoms): 143 to 522 s each on 16 vCPUs (AMD EPYC).", "search of the defect's forms with the learned potential PET-MAD, 4 runs (197 to 198 atoms): 73 to 144 s each on 16 vCPUs (AMD EPYC, Intel Xeon).", "r²SCAN single point with a search for lower states in our DFT code, 5 runs (197 to 198 atoms): 217 to 1,332 s each on 16 vCPUs (AMD EPYC, Intel Xeon).", "r²SCAN rough single points on the proposed forms in our DFT code, 2 runs (197 to 198 atoms): 56 to 172 s each on 16 vCPUs (AMD EPYC, Intel Xeon 6975P-C).", "relaxations with a learned potential, and not DFT, 14 runs (197 to 198 atoms): 5 to 15 s each on one shared H100.", "HSE06 relaxation in our DFT code (198 atoms): 1,190 s on 16 vCPUs (AMD EPYC).", "HSE06 single point with a search for lower states in our DFT code, 3 runs (197 to 198 atoms): 57 to 67 s each on one H200.", "HSE06 relaxation in our DFT code, 4 runs (197 atoms): 23 to 72 s each on one H200.", "HSE06 relaxation in our DFT code, 5 runs (197 to 198 atoms): 18 to 53 s each on one H100.", "HSE06 single point with a search for lower states in our DFT code, 4 runs (197 to 198 atoms): 53 to 87 s each on one H100.", "HISS single point with a search for lower states in our DFT code, 2 runs (197 atoms): 81 to 99 s each on one H200.", "HISS single point with a search for lower states in our DFT code, 5 runs (197 to 198 atoms): 70 to 162 s each on one H100.", "TASK single point with a search for lower states in our DFT code, 2 runs (197 atoms): 26 to 27 s each on one H200.", "TASK single point with a search for lower states in our DFT code (198 atoms): 602 s on 16 vCPUs (AMD EPYC).", "TASK single point with a search for lower states in our DFT code, 4 runs (197 to 198 atoms): 17 to 28 s each on one H100.", "r²SCAN relaxation in our DFT code, 12 runs (198 atoms): 15 to 30 s each on one H100.", "r²SCAN single point with a search for lower states in our DFT code, 3 runs (198 atoms): 18 to 26 s each on one H100."]}